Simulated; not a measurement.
{"material": "amorphous Hf₀.₇Al₀.₃O₁.₁₃N₀.₄₈ on monolayer MoTe₂", "family": "amorphous insulators on monolayer channels", "design": {"channel": "MoTe2", "host": "Hf", "guest": "Al", "share": 0.3, "nitrogen": 0.3}, "what": "one periodic stack of amorphous Hf₀.₇Al₀.₃O₁.₁₃N₀.₄₈ and monolayer MoTe₂, with two interfaces", "formula": "Al17Hf40Mo12H8N29O66Te24", "method": "A stack is periodic, with one perfect trigonal prismatic sheet of 12 formula units between the two faces of a film of the insulator. The film was melted and quenched alone by the learned potential PET-MAD, with every mass set to 25 u, and four hydrogens on each face, which extra anions balance (two H₂O in an oxide). Restraints kept it within 21 Å, the anions apart, and each hydrogen on an anion near its face. That potential, with D3's dispersion, laid the sheet on the film and set the stack's height. Then r²SCAN+rVV10 relaxed its atoms for up to about eight steps at Γ, and r²SCAN at one other k-point lined up the sheet and the film's middle by the potentials at their atoms. The insulator's edges are medians over 6 cells of the glass alone, which PET-MAD quenched and r²SCAN relaxed. They are from PBE0 with 1/ε∞ of exact exchange, in one snapshot of PET-MAD's zero-point and 300 K vibrations. The sheet is cut from the 2H crystal, as r²SCAN+rVV10 relaxes that. Its edges are the free sheet's in HSE06, each moved as spin–orbit coupling moves r²SCAN's. The code is our DFT code, but for the crystal, the spin–orbit shifts and the glass's ε∞, which are VASP's.", "check_against_measurements": {"summary": "This method failed its check, against 20 barriers for holes by photoemission on MoS₂ and WS₂ of one or more layers. A change of insulator was 1.31 eV off (root mean square), where 0.5 was allowed and predicting no change gives 1.28. The values were 1.0 eV off, and the worst, one each of TiO₂ and ZnO, 2.5 eV. Three changes of channel on silica were 0.95 eV off, against 0.57. Six conduction edges by internal photoemission were from 0.4 eV too low to 1.4 eV too high. These figures are from before hydrogen was tethered to the anions in the melt. The channel's gap, which the barrier for electrons subtracts, is unchecked, as are the density, the permittivity and the bonds.", "properties": {}}, "caveats": ["The barriers rest on the dipoles of the film's faces, which the potential and the assumed amount of hydrogen set, and the standard errors leave that out. The potential feels no long-range field, and nothing keeps a film unpolarised. So a stack's barriers are for the film's middle, between faces whose own can differ by 2 eV. An insulator that is grown on a sheet may meet it quite differently, and its screening of the sheet's gap isn't included.", "A stack has a gap if r²SCAN gives it over 0.3 eV at its one k-point. The others are averaged in, and the mean is unsound if they are the majority.", "By our own rule, a cell is partly crystallised if its cations' strongest Bragg peak is over half a perfect crystal's. Glassy ones have 0.15 to 0.4 of it, and some lie between.", "The hybrid's gaps of these glasses can miss those of real films by about 2 eV either way. Silica's is 9.9 eV against a measured 8.9 (Afanas'ev and Stesmans, 2000).", "The quick quench leaves defects in some films, such as molecules of water, or silicon with under four anions."], "this_stack": {"electron_barrier_ev": 1.158, "hole_barrier_ev": 2.044, "r2scan_gap_at_one_k_point_ev": 1.525}, "mean_of_all_stacks": {"electron_barrier_ev": 1.468, "hole_barrier_ev": 1.733, "percent_with_a_gap": 100.0}, "partly_crystallised": false, "strongest_bragg_peak_of_the_cations": 0.166, "closest_pair_across_without_hydrogen": {"atoms": "Te–O", "angstrom": 3.24}, "hydrogens_on_no_anion": 0, "oxygens_with_two_or_more_hydrogens": 0, "quench_ps": 14.1, "structure_from_learned_potential": {"lattice_angstrom": [[12.271, 0.0, 0.0], [-6.135, 10.627, 0.0], [0.0, 0.0, 25.546]], "sites_fractional": [["Mo", 0.1787, 0.6736, 0.054], ["Te", 0.8429, 0.3381, 0.9853], ["Te", 0.8439, 0.34, 0.1263], ["Mo", 0.3433, 0.0049, 0.0556], ["Te", 0.0098, 0.6724, 0.9843], ["Te", 0.0144, 0.6747, 0.1238], ["Mo", 0.177, 0.1726, 0.0564], ["Te", 0.8424, 0.8384, 0.9851], ["Te", 0.8447, 0.8389, 0.1262], ["Mo", 0.3445, 0.5055, 0.056], ["Te", 0.0099, 0.1712, 0.9856], ["Te", 0.0101, 0.173, 0.1264], ["Mo", 0.5108, 0.8392, 0.0563], ["Te", 0.1774, 0.5041, 0.9849], ["Te", 0.177, 0.507, 0.1247], ["Mo", 0.5088, 0.3374, 0.0565], ["Te", 0.1773, 0.0066, 0.9854], ["Te", 0.1767, 0.005, 0.1261], ["Mo", 0.6767, 0.6734, 0.0562], ["Te", 0.3435, 0.338, 0.9861], ["Te", 0.3434, 0.339, 0.1272], ["Mo", 0.8438, 0.0054, 0.0561], ["Te", 0.5105, 0.6726, 0.9859], ["Te", 0.5099, 0.6719, 0.1271], ["Mo", 0.6773, 0.1721, 0.0561], ["Te", 0.3461, 0.8404, 0.9847], ["Te", 0.3425, 0.8379, 0.126], ["Mo", 0.8447, 0.5059, 0.0554], ["Te", 0.5105, 0.1721, 0.9859], ["Te", 0.509, 0.1702, 0.1262], ["Mo", 0.0107, 0.8398, 0.0549], ["Te", 0.6753, 0.5047, 0.9863], ["Te", 0.677, 0.5058, 0.1249], ["Mo", 0.0095, 0.3385, 0.0554], ["Te", 0.6775, 0.0055, 0.9859], ["Te", 0.6775, 0.0055, 0.1267], ["Hf", 0.438, 0.8475, 0.7615], ["N", 0.8356, 0.322, 0.2721], ["O", 0.2286, 0.003, 0.4956], ["N", 0.7424, 0.7028, 0.4247], ["O", 0.7273, 0.6736, 0.5739], ["Hf", 0.3529, 0.1313, 0.6955], ["Al", 0.7198, 0.491, 0.2416], ["Al", 0.7897, 0.8392, 0.469], ["Hf", 0.1661, 0.8473, 0.3541], ["N", 0.8339, 0.964, 0.4144], ["N", 0.3229, 0.2471, 0.294], ["Hf", 0.2727, 0.8657, 0.4705], ["O", 0.1477, 0.4105, 0.7074], ["O", 0.8823, 0.8678, 0.6332], ["O", 0.266, 0.1361, 0.6236], ["Hf", 0.8548, 0.5972, 0.6993], ["O", 0.2576, 0.3899, 0.7988], ["N", 0.0189, 0.7272, 0.7397], ["Hf", 0.923, 0.7605, 0.5704], ["O", 0.2811, 0.0632, 0.7662], ["O", 0.0155, 0.2039, 0.2754], ["Hf", 0.9656, 0.5304, 0.2722], ["Hf", 0.849, 0.6597, 0.3571], ["N", 0.7761, 0.4999, 0.3111], ["O", 0.827, 0.2085, 0.3645], ["O", 0.7554, 0.7257, 0.3169], ["Hf", 0.1353, 0.7664, 0.6767], ["Hf", 0.3103, 0.2978, 0.5795], ["N", 0.515, 0.725, 0.3916], ["O", 0.4939, 0.8582, 0.6858], ["Al", 0.6596, 0.2324, 0.2654], ["O", 0.5841, 0.9117, 0.5851], ["Hf", 0.1084, 0.9257, 0.774], ["N", 0.3884, 0.0068, 0.648], ["Al", 0.0782, 0.9976, 0.5178], ["O", 0.0356, 0.1412, 0.6794], ["Hf", 0.5122, 0.4303, 0.6936], ["Hf", 0.397, 0.5646, 0.7859], ["O", 0.0139, 0.6955, 0.3223], ["O", 0.4571, 0.778, 0.2692], ["Al", 0.7084, 0.0789, 0.7877], ["N", 0.5958, 0.2385, 0.334], ["N", 0.7965, 0.506, 0.4127], ["O", 0.0914, 0.1201, 0.5658], ["O", 0.8359, 0.443, 0.7295], ["O", 0.7695, 0.2191, 0.7474], ["Hf", 0.7021, 0.2879, 0.6872], ["Al", 0.7052, 0.6296, 0.8088], ["O", 0.1339, 0.7389, 0.4289], ["O", 0.2903, 0.3001, 0.4066], ["N", 0.6505, 0.1335, 0.4481], ["Hf", 0.5134, 0.352, 0.3097], ["O", 0.1453, 0.6005, 0.2535], ["O", 0.2199, 0.4297, 0.2521], ["N", 0.1977, 0.4541, 0.4292], ["O", 0.0317, 0.5075, 0.8034], ["Hf", 0.312, 0.1947, 0.4659], ["N", 0.9955, 0.4818, 0.4686], ["N", 0.6874, 0.431, 0.5093], ["N", 0.3145, 0.6859, 0.8105], ["O", 0.0869, 0.5826, 0.6788], ["O", 0.9165, 0.3233, 0.6657], ["O", 0.0439, 0.0498, 0.788], ["N", 0.3169, 0.3016, 0.7036], ["O", 0.3378, 0.6726, 0.621], ["N", 0.7745, 0.9892, 0.7367], ["Hf", 0.6361, 0.5131, 0.4387], ["Hf", 0.9716, 0.3827, 0.7472], ["N", 0.4237, 0.569, 0.705], ["Hf", 0.1171, 0.5597, 0.402], ["O", 0.6284, 0.7614, 0.6503], ["O", 0.74, 0.4512, 0.6388], ["O", 0.1031, 0.0886, 0.4568], ["O", 0.3178, 0.4804, 0.335], ["O", 0.9267, 0.6535, 0.5172], ["O", 0.6426, 0.8057, 0.5066], ["O", 0.5267, 0.4604, 0.3719], ["Al", 0.8685, 0.5178, 0.4794], ["Hf", 0.3307, 0.0302, 0.5757], ["O", 0.2542, 0.943, 0.2912], ["Al", 0.376, 0.4687, 0.3982], ["O", 0.6435, 0.0815, 0.2569], ["O", 0.0039, 0.3184, 0.5678], ["Hf", 0.844, 0.1624, 0.291], ["O", 0.7969, 0.061, 0.8364], ["O", 0.1303, 0.8266, 0.8311], ["O", 0.2455, 0.3069, 0.506], ["N", 0.4853, 0.4323, 0.614], ["O", 0.103, 0.9182, 0.5775], ["O", 0.0644, 0.1817, 0.3745], ["Al", 0.5694, 0.9316, 0.2888], ["N", 0.4078, 0.2256, 0.5373], ["Hf", 0.2988, 0.6221, 0.2896], ["O", 0.1172, 0.5593, 0.5698], ["N", 0.5011, 0.0665, 0.5437], ["Hf", 0.8573, 0.1334, 0.6845], ["N", 0.2665, 0.7028, 0.3548], ["O", 0.3063, 0.6191, 0.5111], ["Hf", 0.6946, 0.8015, 0.7297], ["Hf", 0.5687, 0.2347, 0.5006], ["Hf", 0.7899, 0.3713, 0.3585], ["N", 0.5357, 0.2738, 0.7049], ["Hf", 0.5808, 0.9809, 0.5086], ["Hf", 0.0577, 0.0169, 0.6382], ["O", 0.1288, 0.9451, 0.69], ["O", 0.32, 0.972, 0.4015], ["O", 0.6737, 0.1215, 0.6556], ["Al", 0.4632, 0.7072, 0.6605], ["Hf", 0.5137, 0.1026, 0.3909], ["Hf", 0.1887, 0.2962, 0.311], ["O", 0.2691, 0.8287, 0.5502], ["Al", 0.0094, 0.0231, 0.3982], ["O", 0.5425, 0.5529, 0.8098], ["O", 0.9872, 0.4682, 0.3489], ["O", 0.0409, 0.9059, 0.374], ["O", 0.9941, 0.2344, 0.4709], ["O", 0.7197, 0.9534, 0.3099], ["O", 0.6927, 0.5918, 0.7198], ["O", 0.5479, 0.767, 0.7727], ["Hf", 0.8233, 0.1278, 0.4327], ["N", 0.54, 0.0157, 0.7934], ["Hf", 0.0866, 0.4471, 0.6324], ["Al", 0.2718, 0.6884, 0.5648], ["O", 0.8701, 0.5571, 0.2158], ["O", 0.5916, 0.5186, 0.2595], ["O", 0.6022, 0.3263, 0.2382], ["Al", 0.1434, 0.278, 0.435], ["N", 0.7879, 0.5895, 0.8543], ["Al", 0.4228, 0.8071, 0.3842], ["N", 0.4347, 0.8506, 0.4585], ["N", 0.4779, 0.2267, 0.4345], ["Al", 0.9018, 0.06, 0.7918], ["Hf", 0.4743, 0.6887, 0.4706], ["Hf", 0.1137, 0.4459, 0.5059], ["Al", 0.5295, 0.9827, 0.637], ["O", 0.2619, 0.805, 0.7364], ["O", 0.5093, 0.9522, 0.3496], ["O", 0.7947, 0.7844, 0.7857], ["O", 0.8413, 0.0496, 0.6102], ["Hf", 0.1383, 0.6891, 0.7947], ["Hf", 0.9449, 0.1455, 0.5468], ["Hf", 0.6544, 0.4896, 0.5808], ["Hf", 0.729, 0.8581, 0.5871], ["Al", 0.288, 0.4285, 0.6782], ["O", 0.7766, 0.0613, 0.5099], ["Hf", 0.6976, 0.814, 0.3632], ["O", 0.9635, 0.6907, 0.6355], ["O", 0.4719, 0.524, 0.4601], ["N", 0.977, 0.2237, 0.7632], ["O", 0.2289, 0.401, 0.6136], ["N", 0.901, 0.9006, 0.5235], ["Hf", 0.1513, 0.2434, 0.7542], ["H", 0.2939, 0.1585, 0.2798], ["H", 0.6266, 0.5979, 0.2789], ["H", 0.1532, 0.4063, 0.2272], ["H", 0.2473, 0.9139, 0.2558], ["H", 0.3361, 0.7004, 0.8497], ["H", 0.5098, 0.0786, 0.7979], ["H", 0.8816, 0.6431, 0.8599], ["H", 0.7546, 0.5081, 0.8741]]}, "structure_after_r2scan": {"lattice_angstrom": [[12.271, 0.0, 0.0], [-6.135, 10.627, 0.0], [0.0, 0.0, 25.546]], "sites_fractional": [["Mo", 0.1569, 0.6379, 0.0281], ["Te", 0.8218, 0.3028, 0.9571], ["Te", 0.8226, 0.3032, 0.0992], ["Mo", 0.3234, 0.9701, 0.0286], ["Te", 0.9901, 0.6361, 0.9577], ["Te", 0.9908, 0.6377, 0.0986], ["Mo", 0.1561, 0.1385, 0.0288], ["Te", 0.8226, 0.8033, 0.9567], ["Te", 0.8227, 0.8033, 0.0984], ["Mo", 0.3235, 0.469, 0.0284], ["Te", 0.9898, 0.1369, 0.9573], ["Te", 0.9877, 0.1363, 0.0986], ["Mo", 0.4875, 0.8017, 0.0283], ["Te", 0.1563, 0.4695, 0.958], ["Te", 0.1552, 0.4693, 0.0981], ["Mo", 0.4874, 0.3019, 0.0293], ["Te", 0.1565, 0.9717, 0.9584], ["Te", 0.1552, 0.9695, 0.0983], ["Mo", 0.656, 0.6376, 0.0278], ["Te", 0.3228, 0.3028, 0.9579], ["Te", 0.3222, 0.3035, 0.1], ["Mo", 0.8229, 0.9695, 0.0275], ["Te", 0.4883, 0.6357, 0.9573], ["Te", 0.4894, 0.6363, 0.0989], ["Mo", 0.6562, 0.1374, 0.0283], ["Te", 0.3229, 0.8045, 0.9578], ["Te", 0.3224, 0.803, 0.0992], ["Mo", 0.8241, 0.4696, 0.0285], ["Te", 0.4892, 0.1372, 0.9582], ["Te", 0.4896, 0.136, 0.0994], ["Mo", 0.9884, 0.8025, 0.0277], ["Te", 0.6546, 0.468, 0.9589], ["Te", 0.6569, 0.4711, 0.0986], ["Mo", 0.9872, 0.302, 0.0279], ["Te", 0.6542, 0.9689, 0.9578], ["Te", 0.6559, 0.9693, 0.0982], ["Hf", 0.4393, 0.8429, 0.7756], ["N", 0.8403, 0.3336, 0.2798], ["O", 0.2387, 0.02, 0.5032], ["N", 0.7482, 0.7158, 0.4303], ["O", 0.736, 0.6796, 0.5825], ["Hf", 0.3483, 0.1361, 0.7034], ["Al", 0.7303, 0.5017, 0.2454], ["Al", 0.7945, 0.8509, 0.4758], ["Hf", 0.1736, 0.8542, 0.3593], ["N", 0.8384, 0.9768, 0.4217], ["N", 0.3342, 0.2652, 0.2997], ["Hf", 0.2757, 0.8784, 0.4764], ["O", 0.1452, 0.4322, 0.7134], ["O", 0.8873, 0.8767, 0.6395], ["O", 0.275, 0.1433, 0.6311], ["Hf", 0.8927, 0.5971, 0.6983], ["O", 0.2668, 0.3872, 0.8039], ["N", 0.033, 0.7377, 0.7436], ["Hf", 0.9304, 0.7708, 0.5752], ["O", 0.2428, 0.0957, 0.7711], ["O", 0.0233, 0.2242, 0.2807], ["Hf", 0.9722, 0.5435, 0.2756], ["Hf", 0.8577, 0.6764, 0.3628], ["N", 0.7847, 0.5156, 0.3157], ["O", 0.8367, 0.2241, 0.3729], ["O", 0.7613, 0.74, 0.3229], ["Hf", 0.1667, 0.7917, 0.6799], ["Hf", 0.3236, 0.3138, 0.591], ["N", 0.5169, 0.734, 0.3982], ["O", 0.5082, 0.8631, 0.7002], ["Al", 0.6658, 0.2431, 0.2713], ["O", 0.5842, 0.9162, 0.5944], ["Hf", 0.0841, 0.9187, 0.7798], ["N", 0.3717, 0.9891, 0.6566], ["Al", 0.0839, 0.0119, 0.5247], ["O", 0.0417, 0.1361, 0.6913], ["Hf", 0.515, 0.4354, 0.7062], ["Hf", 0.4017, 0.5635, 0.7911], ["O", 0.0215, 0.7075, 0.3264], ["O", 0.4642, 0.7916, 0.2778], ["Al", 0.704, 0.087, 0.7973], ["N", 0.602, 0.2525, 0.34], ["N", 0.8041, 0.5207, 0.4175], ["O", 0.0965, 0.1313, 0.574], ["O", 0.846, 0.4401, 0.7357], ["O", 0.7759, 0.2228, 0.7564], ["Hf", 0.7056, 0.2903, 0.695], ["Al", 0.7175, 0.6111, 0.7858], ["O", 0.1374, 0.7483, 0.4362], ["O", 0.2976, 0.3157, 0.4152], ["N", 0.6514, 0.1402, 0.4555], ["Hf", 0.5262, 0.3685, 0.313], ["O", 0.1528, 0.6122, 0.259], ["O", 0.2388, 0.4495, 0.2552], ["N", 0.198, 0.464, 0.4366], ["O", 0.0367, 0.5144, 0.8113], ["Hf", 0.3192, 0.2136, 0.4756], ["N", 0.9957, 0.4867, 0.4746], ["N", 0.6935, 0.4451, 0.5149], ["N", 0.3102, 0.6802, 0.8177], ["O", 0.0691, 0.588, 0.6808], ["O", 0.9177, 0.3179, 0.6739], ["O", 0.0192, 0.0336, 0.8045], ["N", 0.3151, 0.3053, 0.7091], ["O", 0.3329, 0.7043, 0.6328], ["N", 0.7702, 0.9997, 0.7506], ["Hf", 0.643, 0.5244, 0.4453], ["Hf", 0.9796, 0.385, 0.7573], ["N", 0.4136, 0.5771, 0.7119], ["Hf", 0.1201, 0.5698, 0.4089], ["O", 0.6264, 0.7638, 0.6575], ["O", 0.7562, 0.441, 0.6389], ["O", 0.1109, 0.1017, 0.463], ["O", 0.3194, 0.4923, 0.3421], ["O", 0.9342, 0.6697, 0.5196], ["O", 0.6451, 0.8123, 0.5141], ["O", 0.5338, 0.4729, 0.3767], ["Al", 0.873, 0.5294, 0.4851], ["Hf", 0.3362, 0.039, 0.5823], ["O", 0.2621, 0.9554, 0.2976], ["Al", 0.3897, 0.4821, 0.4026], ["O", 0.6513, 0.0935, 0.2637], ["O", 0.0038, 0.3238, 0.5746], ["Hf", 0.851, 0.1761, 0.2989], ["O", 0.7976, 0.0854, 0.8482], ["O", 0.1373, 0.8442, 0.8346], ["O", 0.261, 0.3236, 0.5177], ["N", 0.497, 0.4463, 0.6243], ["O", 0.1089, 0.9311, 0.5819], ["O", 0.0732, 0.1909, 0.3786], ["Al", 0.577, 0.9459, 0.2965], ["N", 0.4185, 0.2387, 0.5468], ["Hf", 0.3053, 0.6367, 0.2958], ["O", 0.1214, 0.5648, 0.5758], ["N", 0.5066, 0.0764, 0.5519], ["Hf", 0.8677, 0.138, 0.696], ["N", 0.269, 0.7176, 0.3613], ["O", 0.3146, 0.6284, 0.5204], ["Hf", 0.6876, 0.8178, 0.7362], ["Hf", 0.5745, 0.2468, 0.5086], ["Hf", 0.7994, 0.3872, 0.3639], ["N", 0.5333, 0.275, 0.7106], ["Hf", 0.583, 0.9887, 0.5169], ["Hf", 0.0632, 0.0207, 0.6443], ["O", 0.1384, 0.9494, 0.6958], ["O", 0.3242, 0.9828, 0.4075], ["O", 0.6676, 0.1213, 0.6661], ["Al", 0.4584, 0.7134, 0.6677], ["Hf", 0.5182, 0.1174, 0.3976], ["Hf", 0.1975, 0.3126, 0.3135], ["O", 0.2691, 0.8376, 0.5553], ["Al", 0.0152, 0.0324, 0.4043], ["O", 0.5484, 0.5275, 0.7864], ["O", 0.9949, 0.4827, 0.354], ["O", 0.0402, 0.9088, 0.3811], ["O", 0.0005, 0.2414, 0.4781], ["O", 0.7267, 0.968, 0.3186], ["O", 0.7157, 0.5703, 0.7166], ["O", 0.5504, 0.7621, 0.788], ["Hf", 0.8268, 0.1391, 0.4409], ["N", 0.5336, 0.0152, 0.8052], ["Hf", 0.0815, 0.4515, 0.6393], ["Al", 0.2724, 0.6983, 0.5714], ["O", 0.8772, 0.5639, 0.2173], ["O", 0.6044, 0.5338, 0.2612], ["O", 0.6115, 0.3378, 0.2427], ["Al", 0.1455, 0.2887, 0.4378], ["N", 0.8099, 0.5825, 0.8317], ["Al", 0.4274, 0.8193, 0.3911], ["N", 0.4368, 0.8596, 0.4658], ["N", 0.4846, 0.2412, 0.4428], ["Al", 0.9019, 0.0762, 0.8059], ["Hf", 0.477, 0.6979, 0.4776], ["Hf", 0.1147, 0.4508, 0.513], ["Al", 0.5263, 0.9807, 0.6485], ["O", 0.2704, 0.801, 0.7429], ["O", 0.515, 0.9656, 0.3572], ["O", 0.797, 0.7767, 0.7755], ["O", 0.8458, 0.057, 0.6198], ["Hf", 0.1366, 0.6961, 0.801], ["Hf", 0.9454, 0.1499, 0.5554], ["Hf", 0.6627, 0.4943, 0.5904], ["Hf", 0.7321, 0.8628, 0.5953], ["Al", 0.2788, 0.4308, 0.6889], ["O", 0.7789, 0.0713, 0.518], ["Hf", 0.7012, 0.8238, 0.3702], ["O", 0.9908, 0.716, 0.6372], ["O", 0.4804, 0.5366, 0.4654], ["N", 0.9931, 0.2278, 0.7713], ["O", 0.231, 0.4115, 0.6228], ["N", 0.9051, 0.9154, 0.5308], ["Hf", 0.164, 0.2247, 0.7665], ["H", 0.3053, 0.1755, 0.2872], ["H", 0.6392, 0.614, 0.2799], ["H", 0.1814, 0.4316, 0.2265], ["H", 0.2517, 0.933, 0.2612], ["H", 0.3102, 0.6668, 0.8574], ["H", 0.5045, 0.0592, 0.8306], ["H", 0.8632, 0.6509, 0.8577], ["H", 0.7902, 0.4986, 0.8468]]}, "definitions": "The barrier for holes is the channel's valence edge less the insulator's, and that for electrons is the insulator's conduction edge less the channel's. By our own rule, the glass's valence edge passes over one filled level for every 20 anions, which in oxides usually puts it 0.2 to 0.7 eV under the highest, and with nitrogen can put it further. Its conduction edge passes over up to as many empty levels that are spread over fewer than ten atoms.", "run_times": ["r²SCAN and HSE06 on the channel in our DFT code, 2 runs (3 to 12 atoms): 17 to 235 s each on 16 vCPUs (AMD EPYC, Intel Xeon).", "melt, quench and vibrations of the glass with PET-MAD, 6 runs (107 atoms): 2,194 to 2,642 s each on 4 vCPUs (AMD EPYC).", "r²SCAN relaxation of the glass in our DFT code, 6 runs (107 atoms): 105 to 337 s each on 16 vCPUs (AMD EPYC, Intel Xeon).", "levels of the glass in our DFT code, once with HSE06 and twice with dielectric-dependent PBE0, 6 runs (107 atoms): 525 to 742 s each on 16 vCPUs (AMD EPYC, Intel Xeon).", "melt and quench of the film with PET-MAD, 16 runs (160 atoms): 1,606 to 3,348 s each on 4 vCPUs (AMD EPYC, Intel Xeon).", "relaxation of the sheet on the film with PET-MAD and D3, 16 runs (196 atoms): 418 to 802 s each on 4 vCPUs (AMD EPYC, Intel Xeon).", "r²SCAN+rVV10 relaxation of the stack in our DFT code, 16 runs (196 atoms): 125 to 817 s each on 16 vCPUs (AMD EPYC, Intel Xeon)."]}